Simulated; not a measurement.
{"formula": "Cs2Mn(SeO4)2·6H2O", "space_group": "P2_1/c", "property": "effective masses", "method": {"name": "r²SCAN+U without spin–orbit coupling or phonons, as the bare bands' conductivity masses, averaged over each edge's carriers at 300 K", "program": "The DFT code and BoltzTraP2 26.3.1"}, "notes": ["A carrier's mass is the harmonic mean over directions.", "The distance to the next band is the least at one k-point, among the states within 0.1 eV of the edge.", "A density-of-states mass is that of one band with both spins which would hold as many carriers.", "The moments are held in their order, which a real crystal may have lost at 300 K. Another order, even of nearly the same energy, can halve or double a heavy mass.", "Values are capped at 50 mₑ. A heavier mass is only rough, and the interpolation's noise can make it far too light.", "These masses can depend strongly on the U, and with the same U two codes differed by a quarter in one of our tests. Real carriers in such a crystal may hop as small polarons, which are left out.", "Coordinates of k are in the reciprocal axes of the conventional cell.", "The remaining notes are on the crystal's structure and ground state.", "In our tests on oxides of divalent Mn or Ni, the gap in r²SCAN with a U was mostly too narrow, by up to 1.8 eV.", "r²SCAN+U can choose the wrong magnetic order, or give one to a crystal that really has none."], "caution": "Some of these results are doubtful; see the notes after them.", "values": {"electron_mass_mₑ": 0.6, "electron_masses_by_direction_mₑ": {"at 2° from [10−1]": 0.58, "at 24° from [101]": 0.6, "along b": 0.62}, "electron_density_of_states_mass_mₑ": 0.39, "effective_density_of_conduction_states_at_300_K_per_cm3": 6.2e+18, "conduction_bottom_at": "Γ", "distance_to_the_next_conduction_band_of_its_spin_eV": 0.53, "distance_to_the_conduction_bottom_of_the_other_spin_eV": 0.06, "hole_mass_mₑ": "over 50", "hole_masses_by_direction_mₑ": {"at 10° from a": 29, "at 10° from the normal to the ab plane": "over 50", "along b": "over 50"}, "hole_density_of_states_mass_mₑ": 11, "effective_density_of_valence_states_at_300_K_per_cm3": 8.8e+20, "valence_top_at": "zone-boundary point k = (0.5, 0, 0)", "distance_to_the_next_valence_band_of_its_spin_eV": 0.0, "distance_to_the_valence_top_of_the_other_spin_eV": 1.67}, "structure": {"cell": {"a": 6.507, "b": 13.134, "c": 9.559, "beta": 106.25}, "sites": [["Cs", "4e", 0.3516, 0.1478, 0.636], ["Mn", "2a", 0, 0, 0], ["H", "4e", 0.0145, 0.6839, 0.6548], ["H", "4e", 0.0755, 0.5983, 0.7742], ["H", "4e", 0.0961, 0.1297, 0.24], ["H", "4e", 0.3179, 0.0978, 0.2121], ["H", "4e", 0.3202, 0.64, 0.5213], ["H", "4e", 0.3415, 0.5627, 0.4031], ["Se", "4e", 0.2596, 0.643, 0.1001], ["O", "4e", 0.0073, 0.1114, 0.8272], ["O", "4e", 0.0402, 0.6843, 0.1371], ["O", "4e", 0.1659, 0.1121, 0.1648], ["O", "4e", 0.1997, 0.5709, 0.9538], ["O", "4e", 0.2986, 0.5678, 0.4934], ["O", "4e", 0.4051, 0.5747, 0.2377], ["O", "4e", 0.4053, 0.7408, 0.0773]], "relaxed_in": "r²SCAN+U (U = 1.7 eV on Mn)", "starting_structure": "a calculated one from the Materials Project"}, "ground_state": {"method": "r²SCAN+U", "program": "dft", "energy_above_hull_meV_per_atom": 0, "magnetic_order": "ferromagnetic", "kind_of_order_is_decided_in_this_method": false}, "notes_on_the_results": {"notes": ["Holes, whose edge lies at the zone-boundary point k = (0.5, 0, 0): 28.6 mₑ at 10° from a, 77 at 10° from the normal to the ab plane and 200 along b, with a harmonic mean of 57. Their density-of-states mass, that of one band with both spins which would hold as many carriers as all their valleys do, is 10.7 mₑ. At the edge's own wavevector, the next band of its spin lies 0.01 eV lower. Among the states within 0.1 eV of the edge, that vertical distance falls to zero. The other spin's edge lies about 1.67 eV lower.", "The remaining notes are on the crystal's structure and ground state.", "The magnetic order is undecided, since the lowest states are too close to rank with confidence."], "on_the_method": {"known_error": "We have no test on magnets or on bands as narrow as its holes', whose masses depend strongly on the functional and the U, and whose real carriers often hop as small polarons."}}, "run_times": {"this_property": ["r²SCAN+U single point with band energies, 6 runs (62 atoms, 48 k-points, spin-polarised): from 59 s (bands at 32 k-points) to 11 min (bands at 320 k-points) on 16 vCPUs, summing to 24 min.", "BoltzTraP2, band interpolation and Boltzmann transport (62 atoms, 8 bands, 337 irreducible k-points): 9 s on 4 vCPUs (Intel Xeon).", "Together these used 6.5 vCPU-hours."]}}